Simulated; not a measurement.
{"formula": "Ti3GaC", "space_group": "Cmcm", "property": "surface energy and work function", "of": {"face": "(0 2 1)", "terminations": ["half a plane of Ti, with Ti at 0.56 Å beneath it as cut", "Ga, with half a plane of Ti at 0.17 Å and C at 1.14 Å beneath it as cut"]}, "method": {"name": "r²SCAN on a slab", "program": "dft", "known_error": "In our r²SCAN tests, work functions were 0.2 eV too low on average and up to 0.7 (37 faces of 16 crystals), and five elements' mean surface energies within 21% of measurement; compounds' are untested."}, "notes": ["The surface stress is rough: in our test on one face of a metal, it went from 0.8 to 1.9 N/m with the mesh and the thickness.", "The cut isn't flat, but goes round some atoms.", "The cut breaks 25.7 Ti–Ga (2.70 to 3.10 Å), 25.7 Ti–Ti (2.95 to 3.12 Å) and 3.2 Ti–C (2.14 Å) bonds per nm², for the two new faces together.", "The slab's two sides differ, so its energy and stress are their means, and any pair of numbers is in the order of the terminations.", "The slab is bare and stoichiometric. A learned potential (PET-OMat) chose its cut and starting positions, from which r²SCAN relaxed it, with its middle held. A reconstruction may have been missed, and no other thickness was tried."], "values": {"mean_surface_energy_J_per_m2": 2.45, "work_function_eV": [3.64, 4.29], "mean_tensile_surface_stress_averaged_over_directions_N_per_m": 1.3, "outer_atoms_move_out_from_slab_middle_A": [{"Ti": -0.11}, {"Ga": -0.01}]}, "structure": {"cell": {"a": 3.132, "b": 10.676, "c": 8.406}, "sites": [["Ti", "4c", 0, 0.0394, 0.25], ["Ti", "8f", 0, 0.3723, 0.0406], ["Ga", "4c", 0, 0.7489, 0.25], ["C", "4a", 0, 0, 0]], "relaxed_in": "r²SCAN", "starting_structure": "a calculated one from the Open Quantum Materials Database", "slab": {"atoms": 30, "thickness_A": 13.5, "surface_cell": {"a": 3.13, "b": 10.08, "gamma": 81.1}}}, "ground_state": {"method": "r²SCAN", "program": "dft", "energy_above_hull_meV_per_atom": 0, "magnetic_order": "none"}, "notes_on_the_results": {"notes": ["Another cut of this face gives 2.39 J/m², as the mean of its two sides."]}, "run_times": {"this_property": ["The learned potential PET-OMat, first guess at the structure, which DFT may not use (10 atoms): 7 s on 4 vCPUs (Intel Xeon).", "The learned potential PET-OMat, screening and relaxations of candidate slabs, 3 runs (at most 112 atoms): from 44 s (1 face) to 5.5 min (14 faces) on 16 vCPUs (AMD EPYC), summing to 7.7 min.", "r²SCAN relaxation in a fixed cell, 2 runs (cell with vacuum): 58 s (20 atoms, 84 k-points, 5 steps) and 88 s (30 atoms, 60 k-points, 6 steps) on 16 vCPUs (Intel Xeon).", "r²SCAN relaxation in a fixed cell (30 atoms, 60 k-points, cell with vacuum, 5 steps): 4 s on one H100 GPU.", "r²SCAN relaxation in a fixed cell (30 atoms, 48 k-points, cell with vacuum, 5 steps): 2.9 min on 4 vCPUs (AMD EPYC 9R45).", "r²SCAN single point, 3 runs: from 32 s (10 atoms, 1,638 k-points) to 5.2 min (30 atoms, 126 k-points, cell with vacuum) on 4 vCPUs, summing to 10 min.", "r²SCAN single point, 4 runs: from 13 s (10 atoms, 1,440 k-points) to 93 s (30 atoms, 108 k-points, cell with vacuum) on 16 vCPUs (AMD EPYC), summing to 2.8 min.", "r²SCAN relaxation in a fixed cell (30 atoms, 48 k-points, cell with vacuum, 6 steps): 83 s on 16 vCPUs (AMD EPYC).", "r²SCAN single point (30 atoms, 108 k-points, cell with vacuum): 93 s on 16 vCPUs (AMD EPYC).", "Together these used 5.1 vCPU-hours and 4 s of an H100.", "These runs were for 5 cuts of its faces together."]}}